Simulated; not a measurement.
{"formula": "CuPd2F6", "space_group": "C2/c", "property": "magnetic ground state among collinear orders", "method": {"name": "r²SCAN+U+rVV10 (U = 3 eV on Cu)", "program": "dft", "known_error": "It can choose the wrong order, or give one to a crystal that really has none, and on three antiferromagnets of divalent Cu in our tests, r²SCAN with a U made the strongest coupling 1.3 to 1.9 times the measured one. Its competing phases and elements may have used any of our builds. Put on one zero, their energies agreed within 0.13 meV per atom in nine of ten, but about one magnetic run in fifty ended in another state."}, "notes": ["The moments are spins alone, and a site's is that within a sphere whose radius is about 0.4 of its atom's shortest bond.", "A label such as F2 counts that element's sites, in the structure's order.", "In our tests on five chlorides and bromides, the gap in r²SCAN with a U was up to 1.5 eV too narrow. We have tested no fluoride, whose gap may be several eV too narrow.", "Where Cu is beyond divalent, the gap and the moments can be false: r²SCAN with a U gave both to LaCuO₃, whose films are paramagnetic metals (Wang et al., arXiv:2504.07369, 2025)."], "caution": "Some of these results are doubtful; see the notes after them.", "values": {"magnetic_order": "antiferromagnetic", "kind_of_order_is_decided_in_this_method": false, "net_moment_μB_per_formula_unit": 0.0, "site_moments_μB": {"Cu": [0.72, -0.72], "F2": [0.06, -0.06], "F3": [0.06, -0.06]}, "list_of_orders": [{"order": "spins opposed in all of the Cu–Cu pairs at 2.93 Å, none at 6.47 Å and all at 6.67 Å", "energy_meV_per_magnetic_atom": -0.5}, {"order": "spins opposed in all of the Cu–Cu pairs at 2.93 Å, half at 6.47 Å and half at 6.67 Å", "energy_meV_per_magnetic_atom": -0.5}, {"order": "spins opposed in half of the Cu–Cu pairs at 2.93 Å, all at 6.47 Å and half at 6.67 Å", "energy_meV_per_magnetic_atom": -0.5}, {"order": "the ground state's order (spins opposed in all of the Cu–Cu pairs at 2.93 Å, all at 6.47 Å and none at 6.67 Å)", "energy_meV_per_magnetic_atom": -0.4}, {"order": "parallel spins", "energy_meV_per_magnetic_atom": 0}]}, "structure": {"cell": {"a": 10.283, "b": 8.503, "c": 5.849, "beta": 109.96}, "sites": [["Cu", "4e", 0, -0.0067, 0.25], ["Pd", "8f", 0.2349, 0.4147, 0.7541], ["F", "8f", 0.1176, 0.4965, 0.9373], ["F", "8f", 0.1244, 0.1621, 0.9341], ["F", "8f", 0.1307, 0.1518, 0.4067]], "relaxed_in": "r²SCAN+U+rVV10 (U = 3 eV on Cu)", "starting_structure": "a calculated one from the Alexandria database"}, "ground_state": {"method": "r²SCAN+U+rVV10", "program": "dft", "energy_above_hull_meV_per_atom": 173}, "notes_on_the_results": {"notes": ["By their coarse meshes of k-points, the list's energies can be several meV off.", "The lowest orders that were compared lie within 1 meV per magnetic atom of each other, so in this method the crystal would order only below about 10 K, if at all, unless other pairs of spins couple more strongly.", "The crystal's relaxation moved far from the starting structure.", "The magnetic order is undecided, since the lowest states are too close to rank with confidence. One of them has a net moment of 1.0 μB per formula unit, and the values are for another. Spins are opposed in all of the Cu–Cu pairs at 2.93 Å. The spins form alternating (001) layers, 2.7 Å apart.", "This is the lowest state found from 16 collinear starts. The list's distances and energies, per Cu, are from rougher runs with fewer k-points, on the structure relaxed from parallel spins. With the full k-points, and relaxed only where that promised a gain, this state lies 0.4 meV per Cu below parallel spins. Relaxing this order promised next to no gain, so its structure is the one to which the parallel start relaxed. The order that is lowest in the list has no final run to set against this one, so the pattern of the opposed spins is in doubt. The gap depends on the order: in r²SCAN+U+rVV10 and on the same k-points, another state, with a net moment of 1.0 μB per formula unit, has a gap that is 0.13 eV narrower. The list leaves out further states, from −0.4 up.", "The electrons with a U may settle in several states, and this is the lowest that a search found in this cell."]}}